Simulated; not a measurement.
{"formula": "HfO2", "space_group": "Pca2_1", "property": "point defect", "of": {"defect": "interstitial Ru"}, "method": {"name": "r²SCAN supercell at one k-point, searched from several starting structures in PBEsol, relaxed in VASP, given its energies by single points in our DFT code, corrected for its size, and set against HSE06's band edges, with VASP's changes of energy in a larger supercell of 192 atoms", "program": "VASP 6.6.1 for the supercells' structures, with our DFT code for their energies, our DFT code for the band edges and the permittivity, and pydefect 0.10.1 for the correction", "known_error": "Twenty-nine levels of Ti to Cu, nearly all in tetrahedral semiconductors, were 0.2 eV from measured ones on average, but both in gaps of over 3.5 eV were 0.8 too high; formation energies were 0.5 eV off for Schottky and Frenkel pairs, nearly all in halides, and a like calculation of neutral oxygen vacancies was 0.8 eV off; those tests had no larger supercell and no 4d or 5d guest. All those tests but the oxygen vacancies' had VASP's energies for the supercells, and not our DFT code's. The cells weren't relaxed again in our DFT code, which would usually change the energies only slightly. A capture's relaxation and emission peak are more sensitive to that."}, "notes": ["Charges from +4 to −2 were calculated, in a supercell of 96 atoms whose images lie 10.5 Å apart. There, at one mean-value k-point, away from Γ, VASP relaxed 35 defect structures with PBEsol, and then, with r²SCAN, the best at each charge that the defect held. A relaxation stops, often at its first step in the second functional, once it is predicted to gain under 4 meV more in the first or 8 meV in the second, and that gain is counted. One that runs out of steps may have up to 50 meV left. The size correction (after Kumagai and Oba) uses a static permittivity of 19 to 24 by axis.", "Where Ru has a partly filled d or f shell, its levels are less sure, since r²SCAN misplaces such a shell.", "The remaining notes are on the crystal's structure and ground state.", "The gap in r²SCAN is typically 20 to 30% too narrow, by our tests."], "values": {"host_band_gap_eV": 6.08, "stable_charges": [4, 3, 2, 1, 0, -2], "further_charges_may_be_stable": true, "transition_levels": [{"charges": "+4/+3", "above_valence_band_eV": 1.01, "below_conduction_band_eV": 5.07}, {"charges": "+3/+2", "above_valence_band_eV": 1.76, "below_conduction_band_eV": 4.32}, {"charges": "+2/+1", "above_valence_band_eV": 3.49, "below_conduction_band_eV": 2.59}, {"charges": "+1/0", "above_valence_band_eV": 3.51, "below_conduction_band_eV": 2.57}, {"charges": "0/-2", "above_valence_band_eV": 4.67, "below_conduction_band_eV": 1.42}], "formation_energy_with_fermi_level_at_valence_band_top_eV": {"+4": -3.56, "+3": -2.55, "+2": -0.78, "+1": 2.71, "0": 6.22, "-1": 10.97, "-2": 15.55}, "formation_energy_with_fermi_level_in_mid_gap_eV": 5.3, "growth_for_these_energies": {"favours_the_defect": "most", "chemical_potentials_from_elements_at_0_K_eV": {"Ru": 0.0}, "in_equilibrium_with": ["elemental Ru"]}, "unpaired_electrons": {"+4": 2, "+3": 1, "+2": 0, "+1": 1, "0": 0, "-2": 0}, "capture_of_a_carrier": {"charge_before": 1, "captures": "hole", "zero_phonon_line_eV": 3.49, "relaxation_energy_eV": 1.8, "mean_phonon_energy_meV": 47, "huang_rhys_factor": 38.7, "classical_barrier_to_nonradiative_capture_eV": 0.4, "emission_peak_if_radiative_eV": 1.69, "emission_width_at_300_K_eV": 0.8}}, "structure": {"cell": {"a": 5.247, "b": 5.031, "c": 5.06}, "sites": [["Hf", "4a", 0.0325, 0.233, 0], ["O", "4a", 0.133, 0.43, 0.3602], ["O", "4a", 0.2321, 0.9611, 0.7499]], "relaxed_in": "r²SCAN", "starting_structure": "a calculated one from the Materials Project"}, "ground_state": {"method": "r²SCAN", "program": "our DFT code", "energy_above_hull_meV_per_atom": 20, "magnetic_order": "none"}, "notes_on_the_results": {"notes": ["Aligned by the mean electrostatic potential, HSE06's valence-band top lies 0.71 eV below r²SCAN's, and its conduction-band bottom 0.47 eV above r²SCAN's, whose gap is 4.90 eV with the supercell's settings. These values leave out spin–orbit coupling, which narrows the ground state's gap by 0.05 eV. Unless it is said below, a deep level stays put while those edges move, so its depth changes by that edge's shift.", "The formation energies and levels are from single points in our DFT code with r²SCAN, at the same k-point, on the structures that VASP relaxed: the perfect cell's and the defect's at charges of +4, +3, +2, +1, 0, −1 and −2. The elements' energies are our DFT code's too, as the chemical potentials are. The structures, the spins, the orbitals that decide which states count, the changes in the larger supercell and the relaxation that follows a capture are VASP's. So are r²SCAN's own gap and band edges above, and the energy by which the perfect crystal traps a carrier, which therefore compares only roughly with the energies here.", "With r²SCAN, VASP also relaxed the states that are stable or nearly so in a larger supercell, of 192 atoms whose images lie 14.3 Å apart, and corrected them likewise. That changed their energies by +0.65 eV at +4, +0.33 eV at +3, +0.16 eV at +2, −0.02 eV at +1, −0.06 eV at 0, −0.05 eV at −1 and −0.05 eV at −2. The results include those changes, while the structures, the relaxation that follows a capture and any other state's energy are the first cell's. Counting from the valence-band top, the first cell alone gave (+4/+3) at 1.34 eV; (+3/+2) at 1.93 eV; (+2/0) at 3.61 eV; (0/−2) at 4.66 eV. A still larger cell might move (+4/+3), (+3/+2), (+2/+1) and the formation energy by up to as much again, either way.", "The level (0/−2) takes more than one electron at once, but there the charge −1 lies 0.08 eV higher, so near that a negative U isn't shown.", "At a charge of +2, it has 6 O at 2.03 to 2.12 Å. At a charge of +1, with one unpaired electron and 68% of the atoms' spin on one Ru, it has 5 O at 2.02 to 2.20 Å. At a charge of +3, with one unpaired electron and 73% of the atoms' spin on one Ru, it has 6 O at 1.97 to 2.08 Å. At a charge of +4, with two unpaired electrons and 71% of the atoms' spin on one Ru, it has 6 O at 1.91 to 2.02 Å, and 3 O atoms have moved 0.6 to 0.8 Å off their sites. At a charge of 0, it has 5 O at 2.03 to 2.27 Å.", "At a charge of +1 the defect can capture a hole from the valence-band top, which frees 3.49 eV. The atoms then move, and give 1.80 eV to phonons, so the emission peaks at 1.69 eV. Of that relaxation, 0.40 eV is the correction for the cell's size, mostly for the ions' polarisation beyond it. The motion and its forces are only those within the cell. By the forces that set off that motion, the phonons' mean energy is 47 meV, and so the Huang–Rhys factor is 39. That makes the band 0.68 eV wide at half its height in the cold, and 0.80 eV at 300 K. The two states' parabolas cross 0.40 eV up, which is the classical barrier to capture without light. Any error in HSE06's gap passes into these energies. Stiff modes rule the phonons' mean energy, so the Huang–Rhys factor is a lower bound. This isn't the light of a transition within Ru's own d or f shells, which wasn't calculated. The hole is taken from its band's edge, though by this method it first traps itself in this crystal, by 0.57 eV, which would lower the zero-phonon line by as much. In our tests in GaN, this method's emission peaks were 0.15 to 0.9 eV too low.", "With the Fermi level less than 0.89 eV above the valence-band top its energy is below zero, so it would form until it had pushed the Fermi level back.", "The size correction reaches 1.9 eV in the first supercell, so the energy at a charge of +4 is less sure. The charge +1 is stable by only 0.01 eV, which is within this method's error, so it may not be stable at all. Its structure at a charge of −2 isn't described here, and may differ by bonds that are broken or made. No charge more positive than +4 was calculated, though it may reach one, so a level may be missing, and the formation energy too high. Each charge's spin was chosen at a k-point that splits degenerate levels, and in PBEsol unless another came close there, so a higher one may be the true one. Only its likeliest places were calculated, so a lower one may have been missed. Only the nearest neighbours are listed, so longer bonds may be left out. HSE06 often makes so wide a gap too narrow, by a few tenths of an eV or, in the widest, by over 2 eV, so levels may lie further from one edge or both than is given, and one just inside the true gap may be missed. The edges' error also passes into the formation energies of charged states, and of those with a shallow or localised carrier.", "The functionals r²SCAN and HSE06 agree that this defect can turn positive (a donor level) or negative (an acceptor level), but not on its charges: in r²SCAN it is stable at a charge of +4, +3, +2, +1, 0 and −2; in HSE06 at +4, +3, +2, 0 and −2. A level counts here however deep it is, and needn't dope the crystal. Further charges may be stable in each. Of the levels that can be compared, (+4/+3) differs most: r²SCAN and HSE06 put it 17% and 12% of the way up their gaps, and differ by 5% of the gap. These results aren't independent: the hybrid starts from r²SCAN's structures and spins and tries no other charge, and r²SCAN takes HSE06's band edges. The defect wasn't calculated in DD-RSH-CAM. The programs differ too, since r²SCAN's energies are our DFT code's and a hybrid's are VASP's, which can account for part of any disagreement. In r²SCAN, the two programs put this defect's levels up to 0.09 eV apart, or 1.5% of the gap.", "The remaining notes are on the crystal's structure and ground state.", "The crystal lies 20 meV per atom above another structure of this formula, a measured one (COD 1528988) in space group P2_1/c."]}, "run_times": {"this_property": ["Our DFT code, r²SCAN single point, 9 runs: from 13 s (12 atoms, 96 k-points) to 5.4 min (97 atoms, 1 k-point, spin-polarised, charged cell) on 4 vCPUs, summing to 22 min.", "Our DFT code, HSE06 single point with band energies (12 atoms, 36 k-points, bands at 10 k-points): 60 s on 16 vCPUs (AMD EPYC).", "Our DFT code, r²SCAN single point with band energies (12 atoms, 128 k-points, bands at 4 k-points): 17 s on 4 vCPUs (AMD EPYC).", "Our DFT code, r²SCAN DFPT Γ-point phonons, permittivity and Born charges with their ground state (12 atoms, 96 k-points, further k-points of its own for the field's response): 32 s on 16 vCPUs (AMD EPYC).", "pydefect, finite-size charge corrections, 45 runs: 1 to 3 s each on 4 vCPUs (AMD EPYC), summing to 94 s.", "Its runs, timed or not, include those on the perfect crystal, and any on an element, but not those behind its hull of competing phases."]}}